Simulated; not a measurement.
{"formula": "Cs2ThBr6", "space_group": "Fm-3m", "property": "Bader charges", "method": {"name": "r²SCAN+rVV10, with Bader's analysis of the density", "program": "our DFT code", "known_error": "In our tests on over 100 crystals, our DFT code's and VASP's mean charges of an element differed by 0.01 e in the median, and by about 0.3 e at most, in perchlorates, where our DFT code's match a calculation with all the electrons."}, "notes": ["A Bader charge is not an oxidation state: in a salt it's usually smaller, and in an alloy it also counts how the atoms share the space.", "Our own script averages the atoms' charges, and gives any maximum of the density on a bond between two like atoms of a non-metal or metalloid to those atoms.", "The values leave out spin–orbit coupling.", "The remaining notes are on the crystal's structure and ground state.", "The gap of a halide in r²SCAN+rVV10 is typically 25 to 35% too narrow, by our tests.", "With spin–orbit coupling a gap in r²SCAN+rVV10 is usually too narrow, so it needn't be nearer the real one than the gap without."], "structure": {"cell": {"a": 11.111}, "sites": [["Cs", "8c", 0.25, 0.25, 0.25], ["Th", "4a", 0, 0, 0], ["Br", "24e", 0.2548, 0, 0]], "relaxed_in": "r²SCAN+rVV10", "starting_structure": "a calculated one from the Open Quantum Materials Database"}, "values": {"mean_charges_e": {"Cs": 0.87, "Th": 2.43, "Br": -0.69}, "mean_basin_volumes_Å3": {"Cs": 39.9, "Th": 20.7, "Br": 40.4}}, "ground_state": {"method": "r²SCAN+rVV10", "program": "our DFT code", "energy_above_hull_meV_per_atom": 0, "magnetic_order": "none"}, "run_times": {"this_property": ["Our DFT code, r²SCAN+rVV10 single point with Bader charges (9 atoms, 5×5×5 k-mesh): 11 s on 4 vCPUs (AMD EPYC)."]}}